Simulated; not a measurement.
{"formula": "SbNS", "space_group": "P2_1/c", "property": "band gap under pressure", "method": {"name": "r²SCAN+rVV10, from cells of slightly less and more volume with the shape and atoms relaxed, at 0 K", "program": "dft", "known_error": "In our tests of r²SCAN on nine mostly stiff crystals without moments, the gap's dE/d ln V was on average 1.0 eV from the measured one and its dE/dP 7 meV per GPa, though a soft crystal's error per GPa can be many times that."}, "notes": ["Its molecules, chains or layers are only weakly bound to one another, so the modulus, and any slope per GPa, is rough.", "The slopes leave out spin–orbit coupling, which can change them.", "The remaining notes are on the crystal's structure and ground state.", "The gap in r²SCAN+rVV10 is typically 20 to 30% too narrow, by our tests."], "caution": "Some of these results are doubtful; see the notes after them.", "structure": {"cell": {"a": 8.523, "b": 5.009, "c": 8.61, "beta": 97.03}, "sites": [["Sb", "4e", 0.0964, 0.1656, 0.4107], ["N", "4e", 0.4971, 0.1062, 0.0142], ["S", "4e", 0.1563, 0.6841, 0.7217]], "relaxed_in": "r²SCAN+rVV10", "starting_structure": "a calculated one from the Alexandria database"}, "values": {"gap_slope_with_pressure_meV_per_GPa": -297, "gap_slope_with_log_volume_eV": 1.91, "least_direct_gap_slope_with_log_volume_eV": -0.96, "hydrostatic_bulk_modulus_GPa": 6.4}, "ground_state": {"method": "r²SCAN+rVV10", "program": "dft", "energy_above_hull_meV_per_atom": 90, "band_gap_eV": 1.49, "band_gap_with_spin_orbit_eV": 1.39, "magnetic_order": "none"}, "notes_on_the_results": {"notes": ["With 2% less and more volume (steps of 0.02 in ln V), and the shape and atoms relaxed, the pressure changes by +0.14 and −0.12 GPa, which is a bulk modulus of 6.4 GPa. Each 1% of volume changes a by 0.64%, b by 0.34% and c by 0.01%, and the angles too.", "The r²SCAN+rVV10 gap changes by −38 meV when squeezed and by +38 meV when stretched, so dE/d ln V is 1.91 eV and dE/dP is −296.5 meV per GPa.", "The least direct gap changes by +19 meV when squeezed and by −19 meV when stretched, so its dE/d ln V is −0.96 eV and its dE/dP is 149.6 meV per GPa.", "A slope of under 1 eV in the volume is within the method's error, so even its sign is unsure."]}, "run_times": {"this_property": ["r²SCAN+rVV10 relaxation in a fixed cell, 9 runs (12 atoms, 120 k-points): from 9 s (2 steps) to 49 s (6 steps) on 16 vCPUs, summing to 4.3 min.", "r²SCAN+rVV10 single point with band energies, 3 runs (12 atoms, 24 k-points, bands at 56 k-points): 5 to 11 s each on 16 vCPUs, summing to 21 s.", "Together these used 75 vCPU-minutes."]}}